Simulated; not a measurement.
{"formula": "Sr4GaMoO8", "space_group": "Cmmm", "property": "electronic permittivity and Born charges", "method": {"name": "HSE06 perturbation theory, with the ions held, on the structure from r²SCAN+U (U = 2.7 eV on Mo), in its magnetic order", "program": "dft", "known_error": "In our tests of HSE06 on 15 magnetic insulators, beside four in which it gave no value or didn't finish, the electronic permittivity was typically 6% from the measured one, and no crystal's mean error was much over 10%, except in two compounds of Eu, whose values were 20 and 51% too high, but no tested crystal had a moment on a 4d or 5d metal."}, "notes": ["The indices and the reflectance, at normal incidence, hold well below the gap and above the vibrations, and the polarisability is by Clausius and Mossotti's relation. A single permittivity is a mean over directions, and the single index and the reflectance follow from the mean electronic permittivity. The principal indices are listed lowest first, and the birefringence is their spread.", "Tensors have x along a and y in the plane of a and b, and a Born tensor is that of the atom at its site's listed position, with a row for each direction of the field. An element's sites are numbered in the structure's order.", "The remaining notes are on the crystal's structure and ground state.", "The gap in r²SCAN+U may be too narrow, but a U on Mo or W can also open a gap in a crystal that is really a metal.", "r²SCAN+U can choose the wrong magnetic order, or give one to a crystal that really has none.", "A U can give moments to a compound with one d electron that really has none, as it does the metal SrVO₃, and VO₂, whose ions really pair."], "caution": "Some of these results are doubtful; see the notes after them.", "structure": {"cell": {"a": 5.487, "b": 12.633, "c": 5.554}, "sites": [["Sr", "4i", 0, 0.3515, 0], ["Sr", "4j", 0, 0.1452, 0.5], ["Ga", "2a", 0, 0, 0], ["Mo", "2c", 0.5, 0, 0.5], ["O", "4i", 0, 0.1579, 0], ["O", "4j", 0, 0.3391, 0.5], ["O", "8o", 0.2549, 0, 0.2508]], "relaxed_in": "r²SCAN+U (U = 2.7 eV on Mo)", "starting_structure": "a guess, made by putting other elements into another crystal's structure, and relaxing or resizing it with learned potentials"}, "values": {"electronic_permittivity": 4.02, "refractive_index": 2.01, "principal_refractive_indices": [1.994, 2.008, 2.017], "birefringence": 0.023, "reflectance_below_the_gap": 0.112, "electronic_polarisability_Å3_per_formula_unit": 23.1, "electronic_permittivity_tensor": [[4.07, 0, 0], [0, 3.97, 0], [0, 0, 4.03]], "born_charges_e": [{"site": "Sr1", "mean": 2.43, "tensor": [[2.18, 0, 0], [0, 2.59, 0], [0, 0, 2.52]]}, {"site": "Sr2", "mean": 2.55, "tensor": [[2.68, 0, 0], [0, 2.78, 0], [0, 0, 2.19]]}, {"site": "Ga", "mean": 4.02, "tensor": [[4.44, 0, 0], [0, 3.2, 0], [0, 0, 4.42]]}, {"site": "Mo", "mean": 6.17, "tensor": [[6.58, 0, 0], [0, 5.34, 0], [0, 0, 6.6]]}, {"site": "O1", "mean": -2.42, "tensor": [[-2.31, 0, 0], [0, -2.7, 0], [0, 0, -2.24]]}, {"site": "O2", "mean": -2.43, "tensor": [[-1.66, 0, 0], [0, -3.79, 0], [0, 0, -1.83]]}, {"site": "O3", "mean": -2.62, "tensor": [[-3.2, 0, -1.26], [0, -1.57, 0], [-1.26, 0, -3.08]]}]}, "ground_state": {"method": "r²SCAN+U", "program": "dft", "energy_above_hull_meV_per_atom": 0, "magnetic_order": "antiferromagnetic"}, "notes_on_the_results": {"notes": ["Where the gap without exact exchange is narrow or closed, as it is here, HSE06's electronic permittivity can be far off.", "The structure's stability wasn't tested in HSE06. In r²SCAN+U a vibration at Γ is imaginary, at 349i cm⁻¹."]}, "run_times": {"this_property": ["HSE06 single point (28 atoms, 24 k-points, spin-polarised): 8.4 min on 16 vCPUs (Intel Xeon).", "HSE06 DFPT permittivity and Born charges with their ground state (28 atoms, 24 k-points, further k-points of its own for the field's response, spin-polarised): 9.5 min on 32 vCPUs (Intel Xeon).", "Together these used 7.3 vCPU-hours."]}}